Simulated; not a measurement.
{"formula": "MoFe2", "space_group": "P6_3/mmc", "property": "surface energy and work function", "of": {"face": "(1 0 -1 1)", "termination": "half a plane of Fe, with 2 Fe at 0.30 Å beneath it as cut"}, "method": {"name": "r²SCAN on a slab", "program": "dft", "known_error": "In our r²SCAN tests on four faces of Fe and Ni, work functions were 0.25 to 1.0 eV too low, and Fe's mean surface energy matched measurement; other magnets' are untested."}, "notes": ["The slab was started in the crystal's magnetic order, and no other was tried at the face.", "The surface stress is rough: in our test on one face of a metal, it went from 0.8 to 1.9 N/m with the mesh and the thickness.", "The moments are sizes, for each element's outermost atoms, however deep those lie. Each is within a sphere whose radius is about 0.4 of its atom's shortest bond, so a change in that bond at the face changes the value by that alone.", "The cut leaves half of one plane on each side, and a face that ends in a whole plane can have very different values.", "The cut breaks 44.6 Mo–Fe (2.79 to 2.82 Å), 16.4 Fe–Fe (2.36 to 2.41 Å) and 7.0 Mo–Mo (2.93 Å) bonds per nm², for the two new faces together.", "The slab is bare and stoichiometric. A learned potential (PET-OMat) chose its cut and starting positions, from which r²SCAN relaxed it. A reconstruction may have been missed, and no other thickness was tried.", "The remaining notes are on the crystal's structure and ground state.", "r²SCAN puts the magnetic metals Cr, Fe and Co too low in energy beside many of their compounds, so one that has been made can seem unstable, most of all where that element is among its competing phases.", "r²SCAN can give a metal moments that are too large, or that the real one lacks, and can choose the wrong order."], "values": {"surface_energy_J_per_m2": 2.7, "work_function_eV": 4.25, "tensile_surface_stress_averaged_over_directions_N_per_m": 3.1, "outer_atoms_move_out_from_slab_middle_A": {"Fe": -0.26}, "moment_within_spheres_of_topmost_atoms_μB": {"Fe": 3.04}, "their_moment_within_spheres_in_the_crystal_μB": {"Fe": 2.72}}, "structure": {"cell": {"a": 4.804, "c": 7.828}, "sites": [["Mo", "4f", "1/3", "2/3", 0.0607], ["Fe", "2a", 0, 0, 0], ["Fe", "6h", 0.8304, 0.6608, 0.25]], "relaxed_in": "r²SCAN", "starting_structure": "a calculated one from the Materials Project", "slab": {"atoms": 72, "thickness_A": 11.0, "surface_cell": {"a": 4.8, "b": 17.73, "gamma": 90.0}}}, "ground_state": {"method": "r²SCAN", "program": "dft", "energy_above_hull_meV_per_atom": 141, "magnetic_order": "ferromagnetic"}, "notes_on_the_results": {"notes": ["Another cut of this face gives 2.83 J/m², as the mean of its two sides."]}, "run_times": {"this_property": ["The learned potential PET-OMat, first guess at the structure, which DFT may not use (12 atoms): 14 s on 4 vCPUs (AMD EPYC).", "The learned potential PET-OMat, screening and relaxations of candidate slabs, 3 runs (at most 96 atoms): from 83 s (1 face) to 2.6 min (12 faces) on 16 vCPUs, summing to 5.5 min.", "r²SCAN relaxation in a fixed cell (36 atoms, 40 k-points, spin-polarised, cell with vacuum, 6 steps): 1.8 min on 16 vCPUs (AMD EPYC).", "r²SCAN single point, 2 runs (spin-polarised): 82 s (36 atoms, 84 k-points, cell with vacuum) and 3.3 min (24 atoms, 864 k-points) on 16 vCPUs (AMD EPYC).", "r²SCAN single point, 2 runs (12 atoms, spin-polarised): 48 s (1,296 k-points) and 2.2 min (1,344 k-points) on 4 vCPUs (Intel Xeon 6975P-C).", "r²SCAN relaxation in a fixed cell, 5 runs (spin-polarised, cell with vacuum): from 55 s (24 atoms, 64 k-points, 6 steps) to 6.1 min (72 atoms, 24 k-points, 6 steps) on 16 vCPUs (AMD EPYC), summing to 17 min.", "r²SCAN single point, 7 runs (spin-polarised): from 63 s (24 atoms, 144 k-points, cell with vacuum) to 7.1 min (72 atoms, 48 k-points, cell with vacuum) on 16 vCPUs, summing to 22 min.", "Together these used 14 vCPU-hours.", "These runs were for 6 cuts of its faces together."]}}